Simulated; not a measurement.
{"formula": "Ca2CrRhO6", "space_group": "P2_1/c", "property": "Bader charges", "method": {"name": "r²SCAN+U (U = 1 eV on Cr), with Bader's analysis of the density", "program": "our DFT code", "known_error": "In our tests on over 100 crystals, our DFT code's and VASP's mean charges of an element differed by 0.01 e in the median, and by about 0.3 e at most, in perchlorates, where our DFT code's match a calculation with all the electrons."}, "notes": ["A Bader charge is not an oxidation state: in a salt it's usually smaller, and in an alloy it also counts how the atoms share the space.", "Our own script averages the atoms' charges, and gives any maximum of the density on a bond between two like atoms of a non-metal or metalloid to those atoms.", "Electrons between the atoms, as in an electride, count as an atom's unless the density has a maximum there.", "The remaining notes are on the crystal's structure and ground state.", "r²SCAN+U can choose the wrong magnetic order, or give one to a crystal that really has none."], "caution": "The crystal's structure or ground state is in some doubt; see the notes after the results.", "values": {"mean_charges_e": {"Ca": 1.6, "Cr": 1.99, "Rh": 1.69, "O": -1.15}, "mean_basin_volumes_Å3": {"Ca": 10.9, "Cr": 7.0, "Rh": 10.4, "O": 11.6}}, "structure": {"cell": {"a": 5.302, "b": 5.453, "c": 9.228, "beta": 125.1}, "sites": [["Ca", "4e", 0.2612, 0.0531, 0.7492], ["Cr", "2a", 0, 0, 0], ["Rh", "2d", 0.5, 0, 0.5], ["O", "4e", 0.1607, 0.0234, 0.2472], ["O", "4e", 0.2426, 0.7055, 0.0446], ["O", "4e", 0.3411, 0.2003, 0.0449]], "relaxed_in": "r²SCAN+U (U = 1 eV on Cr)", "starting_structure": "a calculated one from the Alexandria database"}, "ground_state": {"method": "r²SCAN+U", "program": "our DFT code", "energy_above_hull_meV_per_atom": 43, "magnetic_order": "ferrimagnetic"}, "notes_on_the_results": {"notes": ["The remaining notes are on the crystal's structure and ground state.", "The crystal comes out as a metal with its U, which suits insulators: a U favours moments, and an order of charges or orbitals that would open a gap can be missed.", "The ground state leaves out spin–orbit coupling, which is strong on Rh, and can change or remove the moments, and with them the order and any gap."]}, "run_times": {"this_property": ["Our DFT code, r²SCAN+U single point with Bader charges (20 atoms, 420 k-points, spin-polarised): 62 s on 16 vCPUs (AMD EPYC)."]}}